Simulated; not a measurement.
{"molecule": "Nb(NH2)4", "what": "The cross section and rate for the ionisation of tetraamidoniobium by electrons, with its polarisability, in the gas", "formula": "H8N4Nb", "ligands": {"NH2": "amido"}, "about": "Each species is calculated as one molecule in vacuum, in its lowest form found. Molecules are chosen to fill series, and some have never been made.", "series": ["The ions of M(NH2)4, in the gas", "The ions of NbX4, in the gas", "The ions of Nb(NH2)ₙ, in the gas"], "method": {"structure": "The lowest form found of the neutral, a doublet, from starts that the learned potential OrbMol-v2 proposed. It was relaxed in ωB97X-D3(BJ), in PySCF.", "cross_section": "The binary-encounter-Bethe (BEB) model of Kim and Rudd (Phys. Rev. A 50, 3954), a formula with no fitted constant, on the binding and kinetic energies of Hartree–Fock orbitals from PySCF 2.15.1. Those are in def2-TZVP. The level with the largest share (99%) of the orbital that ωB97X-D3(BJ)'s ion lacks is moved to ωB97M-V's vertical ionisation energy, as is any that lies above that, and the others keep Hartree–Fock's energies, which are often too deep. The rates depend strongly on those levels, so they're rougher than the peak. It's the total over all the ions that a collision gives, but leaves out excitation followed by autoionisation. Orbitals of like energies are listed together. Atoms beyond Ne have that basis uncontracted, and SBKJC core potentials, after Huo and Kim (Chem. Phys. Lett. 319, 576). Ionisation from those cores is left out.", "on_G₀W₀'s_levels": "The same sum, on ωB97X-D3(BJ)'s orbitals in that basis, with their binding energies from PySCF's G₀W₀ (density-fitted, by analytic continuation), and with no level moved. Each estimates a band of the photoelectron spectrum, without spin–orbit coupling, though beyond about 20 eV a real band often breaks up into satellites. Levels that DFT puts deeper than 40 eV only keep DFT's energies, and are marked so. A level's make-up is Löwdin's, in the free atoms' orbitals. Each spin has levels of its own, which only roughly stand for the ion's multiplets.", "dipole_and_polarisability": "ωB97M-V without its VV10 term, in PySCF, with all electrons in x2c-TZVPPall and diffuse functions. The polarisability is the electronic part alone, from the dipole in small static fields."}, "checks_against_measurements": ["On 1 measured peak cross section of a transition metal's compound, BEB on Hartree–Fock's levels is off by 0.30 Å² (2.0%), but that is too few to judge. BEB on G₀W₀'s levels is off by 9.7%.", "The rates, and the cross sections away from the peak, aren't checked.", "On 23 measured first photoelectron bands of transition metals' compounds (mostly closed shells), G₀W₀ is off by a mean of 0.25 eV (2.6%) and at most 0.7 eV, which passes the limit of 5% that was set beforehand. Their deeper levels aren't checked.", "On 16 measured polarisabilities (of hydrides, halides, three metallocenes and OsO4), ωB97M-V is off by a mean of 0.31 Å³ (3.6%), which passes the limit of 6% that was set beforehand, as do its trends. It had no case like this one, so this counts as unchecked."], "vertical_ionisation_energy_eV": {"ωB97M-V": 6.36, "PBE0-D3(BJ)": 6.3, "r²SCAN-D4": 6.1, "B2GP-PLYP-D3(BJ)": 6.19, "CCSD(T)": 6.28}, "Hartree–Fock_orbitals_[binding_eV,kinetic_eV,electrons]": [[8.7, 51.6, 1, "moved to the ionisation energy"], [10.0, 39.7, 2], [10.2, 40.5, 2], [10.4, 37.1, 1], [10.6, 37.9, 1], [11.5, 36.2, 2], [14.0, 45.0, 4], [14.4, 41.7, 4], [16.8, 35.3, 4], [17.0, 34.4, 3], [17.5, 33.7, 1], [29.4, 50.5, 8], [44.7, 45.1, 2], [46.0, 45.3, 2], [47.2, 44.8, 2], [75.3, 31.0, 2], [422.2, 601.9, 8]], "BEB_cross_section_Å²": {"8 eV": 0.226, "10 eV": 0.491, "12 eV": 1.35, "15 eV": 2.98, "20 eV": 6.22, "30 eV": 10.7, "50 eV": 14.5, "70 eV": 15.5, "100 eV": 15.2, "200 eV": 12.2, "500 eV": 7.27, "1000 eV": 4.43}, "its_peak": {"eV": 76, "Å²": 15.5}, "BEB_rate_coefficient_for_Maxwellian_electrons_m³_per_s": {"kT = 2 eV": {"value": 8.5e-16, "with_the_methods'_highest_and_lowest_ionisation_energies": [8.5e-16, 9.6e-16]}, "kT = 3 eV": {"value": 4.8e-15, "with_the_methods'_highest_and_lowest_ionisation_energies": [4.8e-15, 5.1e-15]}, "kT = 5 eV": {"value": 2.5e-14, "with_the_methods'_highest_and_lowest_ionisation_energies": [2.5e-14, 2.6e-14]}, "kT = 10 eV": {"value": 1.1e-13, "with_the_methods'_highest_and_lowest_ionisation_energies": [1.1e-13, 1.2e-13]}}, "on_G₀W₀'s_levels": {"G₀W₀_levels_[binding_eV,kinetic_eV,electrons,make-up]": [[6.2, 49.1, 1, "86% Nb 4d"], [9.0, 41.6, 4, "94% N 2p"], [9.4, 38.5, 2, "95% N 2p"], [10.3, 37.2, 2, "73% N 2p, 26% Nb 4d"], [12.5, 46.4, 4, "66% N 2p"], [12.9, 43.5, 3, "68% N 2p"], [13.0, 40.3, 1, "76% N 2p"], [15.7, 35.9, 6, "64% N 2p, 32% H 1s"], [16.0, 34.5, 2, "62% N 2p, 29% H 1s"], [25.3, 51.2, 8, "61% N 2s, 30% H 1s"], [40.4, 45.0, 3, "95% Nb 4p", "DFT's"], [41.2, 44.9, 3, "96% Nb 4p", "DFT's"], [66.0, 31.1, 2, "96% Nb 4s", "DFT's"], [391.0, 601.4, 8, "100% N 1s", "DFT's"]], "BEB_cross_section_Å²": {"8 eV": 0.265, "10 eV": 0.897, "12 eV": 2.18, "15 eV": 4.48, "20 eV": 8.38, "30 eV": 13.4, "50 eV": 17.4, "70 eV": 18.2, "100 eV": 17.7, "200 eV": 14.0, "500 eV": 8.26, "1000 eV": 5.01}, "its_peak": {"eV": 72, "Å²": 18.2}, "BEB_rate_coefficient_for_Maxwellian_electrons_m³_per_s": {"kT = 2 eV": 1.3e-15, "kT = 3 eV": 7e-15, "kT = 5 eV": 3.4e-14, "kT = 10 eV": 1.5e-13}, "agreement": "Its first level, at 6.23 eV, is 2% below ωB97M-V's vertical ionisation energy. Its peak is 18% above that on Hartree–Fock's levels, and its rate at kT = 3 eV is 46% above theirs."}, "in_ωB97M-V": {"dipole_moment_D": 0.0, "mean_polarisability_Å³": 12.6}, "atoms_in_ωB97X-D3(BJ)_Å": "Nb 0.000 0.000 0.000; N -1.773 -0.821 0.375; H -2.317 -1.348 -0.297; H -2.149 -0.981 1.301; N 1.523 -1.274 0.121; H 1.969 -1.557 0.985; H 1.804 -1.907 -0.618; N -0.052 0.685 -1.867; H 0.765 0.875 -2.434; H -0.860 1.117 -2.299; N 0.301 1.409 1.372; H 1.207 1.795 1.611; H -0.422 2.006 1.753", "run_times": ["ωB97X-D3(BJ) relaxations of a neutral species, with its vibrations, and its single points in four functionals and with spin–orbit coupling, and its ions at that structure, its Hartree–Fock orbitals and its dipole in small fields, in PySCF (13 atoms): 666 s on 8 vCPUs (AMD EPYC).", "ωB97X-D3(BJ) single points of a neutral and its cation, with the neutral's Hartree–Fock orbitals and G0W0 levels, in PySCF (13 atoms): 102 s on 4 vCPUs (AMD EPYC)."]}